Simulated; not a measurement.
{"formula": "Al2GeO", "space_group": "I-42d", "property": "Seebeck coefficient against doping and temperature", "of": {"carriers": "electrons"}, "method": {"name": "Boltzmann equation at a constant relaxation time, on HSE06's bands with spin–orbit coupling, as our own script fitted them to its levels and r²SCAN's", "program": "The DFT code and BoltzTraP2 26.3.1", "known_error": "In our tests on five undoped semimetals at 300 K, it had the wrong sign in two, and missed the measured coefficients by 8 to 79 μV/K, while it gave another, Fe₂VAl, a false gap of about 1 eV. In later tests with the DFT code on ScAs and WSi₂, whose bands overlap by over 1 eV, it had the right signs, and missed their small coefficients by up to 7 μV/K. Our only test on a doped crystal whose bands overlap by over 0.1 eV in r²SCAN was Cu₃SbSe₄, which is really a semiconductor, and there it missed measured coefficients by up to 370 μV/K."}, "notes": ["BoltzTraP2 interpolated the bands from 534 k-points that symmetry leaves distinct, and misses further points near the edges by about 1 meV.", "Each mass is that of one parabolic band with as many electrons and the same conductivity or Seebeck coefficient. Those are of the electrons alone, and count the undoped crystal's own among them.", "The values without an axis are for grains of all orientations side by side.", "While one sign of carrier conducts, the coefficient depends on how the relaxation time changes with energy, and not on its length. The second set of values has scattering in proportion to the density of states, which in doped crystals missed measurements by more, nearly always falling short, and sometimes had the wrong sign. Among undoped semimetals it had the measured sign in CoSi, NbP, NbAs, TaAs and ScAs, but on r²SCAN's bands not in Fe₂VAl.", "Doping only moves the Fermi level in the static crystal's bands, which is crude at 10²¹ per cm³. Phonon drag and polarons are left out, and whether the crystal can be so doped or so heated isn't calculated."], "caution": "Some of these results are doubtful; see the notes after them.", "values": {"net_doping_per_cm3": [1e+18, 1e+19, 1e+20, 1e+21], "seebeck_coefficient_microvolt_per_K": {"300 K": [11, 9, -15, -15], "600 K": [10, 8, -22, -31], "900 K": [10, 8, -20, -47]}, "seebeck_coefficient_with_scattering_by_density_of_states_microvolt_per_K": {"300 K": [-31, -33, -50, 9], "600 K": [-44, -46, -50, 12], "900 K": [-41, -42, -44, 10]}, "seebeck_coefficient_by_axis_microvolt_per_K": {"a": {"300 K": [16, 14, -11, -22], "600 K": [18, 15, -16, -40], "900 K": [18, 15, -14, -58]}, "c": {"300 K": [-5, -7, -26, 10], "600 K": [-12, -15, -38, 6], "900 K": [-10, -12, -34, -8]}}, "conductivity_over_relaxation_time_1e18_per_ohm_m_s": {"300 K": [18, 18, 18, 68], "600 K": [21, 21, 22, 67], "900 K": [26, 26, 26, 66]}, "conductivity_over_relaxation_time_by_axis_1e18_per_ohm_m_s": {"a": {"300 K": [20, 20, 20, 80], "600 K": [23, 23, 24, 80], "900 K": [28, 28, 29, 79]}, "c": {"300 K": [14, 14, 16, 43], "600 K": [17, 17, 18, 42], "900 K": [20, 20, 22, 42]}}, "undoped_seebeck_coefficient_microvolt_per_K": {"300 K": 11, "600 K": 11, "900 K": 11}, "undoped_seebeck_coefficient_with_scattering_by_density_of_states_microvolt_per_K": {"300 K": -30, "600 K": -44, "900 K": -41}, "undoped_seebeck_coefficient_by_axis_microvolt_per_K": {"a": {"300 K": 16, "600 K": 19, "900 K": 18}, "c": {"300 K": -5, "600 K": -12, "900 K": -9}}, "undoped_conductivity_over_relaxation_time_1e18_per_ohm_m_s": {"300 K": 18, "600 K": 21, "900 K": 26}, "undoped_conductivity_over_relaxation_time_by_axis_1e18_per_ohm_m_s": {"a": {"300 K": 20, "600 K": 23, "900 K": 28}, "c": {"300 K": 14, "600 K": 17, "900 K": 20}}, "undoped_carriers_of_each_sign_per_cm3": {"300 K": 8e+19, "600 K": 1e+20, "900 K": 1.3e+20}, "fermi_level_above_the_conduction_band_bottom_eV": {"300 K": [0.2, 0.2, 0.25, 0.68], "600 K": [0.21, 0.21, 0.26, 0.67], "900 K": [0.22, 0.23, 0.27, 0.66]}, "conductivity_mass_in_electron_masses": {"300 K": [0.2, 0.21, 0.22, 0.42], "600 K": [0.22, 0.22, 0.23, 0.42], "900 K": [0.24, 0.24, 0.26, 0.43]}, "seebeck_mass_in_electron_masses": {"300 K": [0.37, 0.37, 0.38, 0.5], "600 K": [0.38, 0.38, 0.39, 0.51], "900 K": [0.4, 0.4, 0.41, 0.54]}, "highest_power_factor_over_relaxation_time_1e10_W_per_m_K2_s": {"300 K": 2.5, "600 K": 7.6, "900 K": 15}, "doping_at_that_power_factor_per_cm3": {"300 K": 3e+20, "600 K": 4e+20, "900 K": 1e+21}, "seebeck_coefficient_at_that_power_factor_microvolt_per_K": {"300 K": -29, "600 K": -46, "900 K": -47}, "overlap_of_these_bands_eV": 0.27}, "structure": {"cell": {"a": 4.888, "c": 10.532}, "sites": [["Al", "8d", 0.3388, 0.25, 0.125], ["Ge", "4a", 0, 0, 0], ["O", "4b", 0, 0, 0.5]], "relaxed_in": "r²SCAN", "starting_structure": "a guess, made by putting other elements into a known structure and scaling its cell"}, "ground_state": {"method": "r²SCAN", "program": "dft", "energy_above_hull_meV_per_atom": 376, "magnetic_order": "none"}, "notes_on_the_results": {"notes": ["The bands are r²SCAN's, corrected by a fit to HSE06's own levels at 50 k-points. Near the edges the fit misses a point that is left out of it by about 2 meV, on average.", "The bands have an overlap of 0.27 eV, against an overlap of 0.47 eV in r²SCAN with spin–orbit coupling. A narrow gap or an overlap can change much with the method, and these results with it.", "Within 0.3 eV of their bottom, the conduction bands have minima at Γ (one valley) and at a point near k = (0, 0, 0.64) (2 valleys, 0.03 eV higher). Here k is in the reciprocal axes of the conventional cell. Valleys with a barrier of under 15 meV between them count as one.", "If the real crystal has a gap, even HSE06 may leave it too narrow or closed, since the structure was relaxed without one, which can move the bonds that set it.", "The undoped crystal's own electrons and holes change the coefficient by 10 μV/K or more up to 10²⁰ per cm³ at 300 K, up to 10²⁰ at 600 K and up to 10²⁰ at 900 K, and the second set's often at heavier doping and lower temperature too. Those values, of which some even have their sign reversed, hang on the overlap, and on giving electrons and holes the same relaxation time.", "The undoped values hang on the overlap, and the coefficient above all on the assumption that electrons and holes have the same relaxation time. At 300, 600 and 900 K the two sets disagree even in its sign, so the bands alone don't settle it.", "The highest power factor is sought among the dopings of 10¹⁷ to 10²¹ per cm³ that give the coefficient the carriers' own sign, and leave the Fermi level within 0.5 eV of the overlap. At 900 K it is still rising at one of those limits. At 300, 600 and 900 K its coefficient is under 100 μV/K in size, so the carriers' own conduction of heat would leave a poor thermoelectric.", "The remaining notes are on the crystal's structure and ground state.", "The crystal's relaxation moved far from the starting structure.", "The ground state's bands, in r²SCAN, touch or overlap only slightly, and that functional can close a real gap."]}, "run_times": {"this_property": ["r²SCAN+SOC single point with band energies, 9 runs (8 atoms, 400 k-points): from 8 s (bands at 12 k-points) to 20 s (bands at 128 k-points) on 16 vCPUs (AMD EPYC), summing to 2.2 min.", "Gaussian-process model of a hybrid's correction to the bands, 3 runs: 2 s each on 4 vCPUs (AMD EPYC), summing to 6 s.", "HSE06+SOC single point with band energies, 2 runs (8 atoms, 75 k-points, light settings): 56 s (bands at 17 k-points) and 78 s (bands at 21 k-points) on 16 vCPUs (AMD EPYC).", "BoltzTraP2, band interpolation and Boltzmann transport (8 atoms, 10 bands, 534 irreducible k-points): 17 s on 4 vCPUs (AMD EPYC).", "BoltzTraP2, band interpolation and search for valleys (8 atoms, 10 bands, 534 irreducible k-points): 15 s on 4 vCPUs (AMD EPYC).", "Together these used 73 vCPU-minutes."]}}